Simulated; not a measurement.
{"molecule": "YH2", "what": "The cross section and rate for the ionisation of yttrium dihydride by electrons, with its polarisability, in the gas", "formula": "H2Y", "about": "Each species is calculated as one molecule in vacuum, in its lowest form found. Molecules are chosen to fill series, and some have never been made.", "series": ["The ions of MH2, in the gas", "The ions of YX2, in the gas", "The ions of YHₙ, in the gas"], "method": {"structure": "The lowest form found of the neutral, a doublet, from starts that the learned potential OrbMol-v2 proposed. It was relaxed in ωB97X-D3(BJ), in PySCF.", "cross_section": "The binary-encounter-Bethe (BEB) model of Kim and Rudd (Phys. Rev. A 50, 3954), a formula with no fitted constant, on the binding and kinetic energies of Hartree–Fock orbitals from PySCF 2.15.1. Those are in def2-TZVP. The level with the largest share (97%) of the orbital that ωB97X-D3(BJ)'s ion lacks is moved to ωB97M-V's vertical ionisation energy, as is any that lies above that, and the others keep Hartree–Fock's energies, which are often too deep. The rates depend strongly on those levels, so they're rougher than the peak. It's the total over all the ions that a collision gives, but leaves out excitation followed by autoionisation. Orbitals of like energies are listed together. Atoms beyond Ne have that basis uncontracted, and SBKJC core potentials, after Huo and Kim (Chem. Phys. Lett. 319, 576). Ionisation from those cores is left out.", "on_G₀W₀'s_levels": "The same sum, on ωB97X-D3(BJ)'s orbitals in that basis, with their binding energies from PySCF's G₀W₀ (density-fitted, by analytic continuation), and with no level moved. Each estimates a band of the photoelectron spectrum, without spin–orbit coupling, though beyond about 20 eV a real band often breaks up into satellites. Levels that DFT puts deeper than 40 eV only keep DFT's energies, and are marked so. A level's make-up is Löwdin's, in the free atoms' orbitals. Each spin has levels of its own, which only roughly stand for the ion's multiplets.", "dipole_and_polarisability": "ωB97M-V without its VV10 term, in PySCF, with all electrons in x2c-TZVPPall and diffuse functions. The polarisability is the electronic part alone, from the dipole in small static fields."}, "checks_against_measurements": ["On 1 measured peak cross section of a transition metal's compound, BEB on Hartree–Fock's levels is off by 0.30 Å² (2.0%), but that is too few to judge. BEB on G₀W₀'s levels is off by 9.7%.", "The rates, and the cross sections away from the peak, aren't checked.", "On 23 measured first photoelectron bands of transition metals' compounds (mostly closed shells), G₀W₀ is off by a mean of 0.25 eV (2.6%) and at most 0.7 eV, which passes the limit of 5% that was set beforehand. Their deeper levels aren't checked.", "On 16 measured polarisabilities (of hydrides, halides, three metallocenes and OsO4), ωB97M-V is off by a mean of 0.31 Å³ (3.6%), which passes the limit of 6% that was set beforehand, as do its trends. It had no case like this one, so this counts as unchecked."], "vertical_ionisation_energy_eV": {"ωB97M-V": 6.21, "PBE0-D3(BJ)": 6.29, "r²SCAN-D4": 6.29, "B2GP-PLYP-D3(BJ)": 6.27, "CCSD(T)": 6.24}, "Hartree–Fock_orbitals_[binding_eV,kinetic_eV,electrons]": [[6.2, 11.4, 1, "moved to the ionisation energy"], [10.1, 16.0, 2], [10.8, 13.2, 2], [36.4, 36.5, 6], [61.8, 24.5, 2]], "BEB_cross_section_Å²": {"8 eV": 0.67, "10 eV": 1.3, "12 eV": 2.31, "15 eV": 3.76, "20 eV": 5.33, "30 eV": 6.61, "50 eV": 6.98, "70 eV": 6.69, "100 eV": 6.04, "200 eV": 4.38, "500 eV": 2.42, "1000 eV": 1.44}, "its_peak": {"eV": 47, "Å²": 6.99}, "BEB_rate_coefficient_for_Maxwellian_electrons_m³_per_s": {"kT = 2 eV": {"value": 1.6e-15, "with_the_methods'_highest_and_lowest_ionisation_energies": [1.6e-15, 1.6e-15]}, "kT = 3 eV": {"value": 6.9e-15, "with_the_methods'_highest_and_lowest_ionisation_energies": [6.6e-15, 6.9e-15]}, "kT = 5 eV": {"value": 2.6e-14, "with_the_methods'_highest_and_lowest_ionisation_energies": [2.5e-14, 2.6e-14]}, "kT = 10 eV": {"value": 8.2e-14, "with_the_methods'_highest_and_lowest_ionisation_energies": [8e-14, 8.2e-14]}}, "on_G₀W₀'s_levels": {"G₀W₀_levels_[binding_eV,kinetic_eV,electrons,make-up]": [[6.3, 14.6, 1, "52% Y 5s, 33% Y 4d"], [9.4, 16.8, 2, "72% H 1s, 22% Y 4d"], [10.1, 13.6, 2, "61% H 1s, 24% Y 5s"], [32.9, 36.3, 3, "98% Y 4p"], [33.4, 36.5, 3, "100% Y 4p"], [54.5, 24.6, 2, "99% Y 4s", "DFT's"]], "BEB_cross_section_Å²": {"8 eV": 0.544, "10 eV": 1.23, "12 eV": 2.46, "15 eV": 3.99, "20 eV": 5.61, "30 eV": 6.95, "50 eV": 7.42, "70 eV": 7.14, "100 eV": 6.46, "200 eV": 4.69, "500 eV": 2.59, "1000 eV": 1.54}, "its_peak": {"eV": 48, "Å²": 7.43}, "BEB_rate_coefficient_for_Maxwellian_electrons_m³_per_s": {"kT = 2 eV": 1.6e-15, "kT = 3 eV": 6.9e-15, "kT = 5 eV": 2.6e-14, "kT = 10 eV": 8.6e-14}, "agreement": "Its first level, at 6.30 eV, is 2% above ωB97M-V's vertical ionisation energy. Its peak is 6% above that on Hartree–Fock's levels, and its rate at kT = 3 eV is within 1% of theirs."}, "in_ωB97M-V": {"dipole_moment_D": 2.82, "mean_polarisability_Å³": 15.6}, "atoms_in_ωB97X-D3(BJ)_Å": "Y 0.000 0.000 0.000; H -1.842 -0.482 0.503; H 0.997 -1.203 -1.197", "run_times": ["ωB97X-D3(BJ) relaxations of a neutral species, with its vibrations, and its single points in four functionals and with spin–orbit coupling, and its ions at that structure, its Hartree–Fock orbitals and its dipole in small fields, in PySCF (3 atoms): 140 s on 4 vCPUs (AMD EPYC).", "ωB97X-D3(BJ) single points of a neutral and its cation, with the neutral's Hartree–Fock orbitals and G0W0 levels, in PySCF (3 atoms): 10 s on 4 vCPUs (AMD EPYC)."]}